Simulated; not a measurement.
{"formula": "Rb3Ta2AsS11", "space_group": "Cc", "property": "an insulator's optical gap, which is its quasiparticle gap less the exciton's binding", "method": {"name": "G₀W₀ with the Bethe–Salpeter equation, starting from the crystal as relaxed in r²SCAN+rVV10", "program": "dft", "as_run": ["Optical gap by G₀W₀ and the Bethe–Salpeter equation, in the DFT code, from r²SCAN's states on its structure from r²SCAN+rVV10. Spin–orbit coupling, phonons and the ions' screening are left out."], "by_quantity": ["optical gap: G₀W₀ and the Bethe–Salpeter equation, for the lowest exciton, which may be dark or indirect; estimated for the indirect exciton, with the direct one at 2.57 eV"], "in_general": "The lowest singlet exciton's binding energy is taken off G₀W₀'s gap from r²SCAN, which copper can make 1 eV too low. Spin–orbit coupling, phonons and the ions' screening are left out. The result missed 45 measured optical gaps above 3 eV by 0.4 eV on average, against HSE06's 0.8. It was 0.3 eV too high in d⁰ and f⁰ oxides under 5 eV, probably partly because our basis is incomplete, and averaged 0.3 too low above 5 eV. The DFT code calculates the quasiparticle levels and solves the equation. Our own scripts extrapolate both in k-points and basis, subtract the binding from the gap, and use the Wannier–Mott formula for an exciton that is too wide.", "caveats": ["No parameter was fitted to measurement, but r²SCAN is G₀W₀'s usual start here because it came nearest to measured gaps in tests, which may have included this crystal."]}, "notes": ["Optical gap by G₀W₀ and the Bethe–Salpeter equation, in the DFT code, from r²SCAN's states on its structure from r²SCAN+rVV10. Spin–orbit coupling, phonons and the ions' screening are left out."], "values": {"optical_gap_by_G₀W₀_and_the_Bethe–Salpeter_equation_in_eV": "2.5 (estimated for the indirect exciton, with the direct one at 2.57 eV)", "energy_of_the_lowest_direct_exciton_by_G₀W₀_and_the_Bethe–Salpeter_equation_in_eV": 2.57, "excess_of_the_least_direct_gap_over_the_band_gap_by_G₀W₀_before_the_exciton_in_eV": 0.07, "binding_energy_of_the_exciton_that_the_optical_gap_counts_in_eV": 0.81, "band_gap_by_G₀W₀_before_the_exciton_in_eV": 3.31, "is_found_to_have_a_dark_or_weak_lowest_exciton_with_no_bright_line_within_0.4_eV_(counted_as_no_if_its_brightness_isn't_calculated)": false}, "structure": {"cell": {"a": 14.492, "b": 12.793, "c": 9.602, "beta": 99.45}, "sites": [["Rb", "4a", 0, 0.0655, 0], ["Rb", "4a", 0.1175, 0.4188, 0.7573], ["Rb", "4a", 0.2478, 0.0782, 0.6701], ["Ta", "4a", 0.1998, 0.2303, 0.2773], ["Ta", "4a", 0.3851, 0.2928, 0.091], ["As", "4a", 0.4656, 0.1568, 0.8296], ["S", "4a", 0.0317, 0.1672, 0.681], ["S", "4a", 0.0959, 0.3047, 0.074], ["S", "4a", 0.1177, 0.3424, 0.4293], ["S", "4a", 0.1328, 0.0826, 0.3308], ["S", "4a", 0.202, 0.2085, 0.0217], ["S", "4a", 0.2986, 0.4566, 0.0359], ["S", "4a", 0.3052, 0.4057, 0.2415], ["S", "4a", 0.332, 0.2509, 0.473], ["S", "4a", 0.3658, 0.1673, 0.3024], ["S", "4a", 0.3997, 0.3151, 0.8379], ["S", "4a", 0.4012, 0.1032, 0.0196]], "relaxed_in": "r²SCAN+rVV10", "starting_structure": "a measured one from the Crystallography Open Database"}, "notes_on_the_results": {"notes": ["Band gap by G₀W₀: 3.31 eV, indirect, from Γ to a point near k = (0.85, 0, −0.58). The least direct gap is 3.38 eV, at a point near k = (0.71, 0.02, 0.39). Here k is in the reciprocal axes of the conventional cell.", "On r²SCAN's bands, all moved by one shift, the equation binds the lowest singlet exciton by 0.82 eV below the least direct gap, with an electronic permittivity of 4.47 in the random-phase approximation, after numerical corrections to the 0.78 and 0.79 eV that meshes of 12 and 27 k-points give. On G₀W₀'s own levels, by a run on a coarse mesh, that becomes 0.81 eV.", "The lowest singlet is bright.", "Optical gap: 2.50 eV, with a numerical error of about 0.07 eV. That is an estimate of the indirect exciton's energy. Only the direct exciton is calculated, which lies at 2.57 eV, and the indirect one is taken to be bound as strongly. A compact exciton gains less from an indirect gap, so the real edge may lie somewhat higher. Light makes an indirect exciton only with a phonon, so absorption begins weakly.", "Spin–orbit coupling narrows r²SCAN's gap by 0.02 eV, which isn't included."], "on_the_method": {"caveats": ["Optical gap: 2.50 eV, with a numerical error of about 0.07 eV. That is an estimate of the indirect exciton's energy."], "uncertainty_of_the_calculation": {"optical gap": "0.07 eV"}}}, "run_times": {"this_calculation": ["G₀W₀@r²SCAN quasiparticle energies with their ground state, 2 runs (34 atoms): 29 s (1 k-point, 2,307 bands, 105 eV screening cutoff) and 43 s (4 k-points, 2,128 bands, 100 eV screening cutoff) on 16 vCPUs (AMD EPYC).", "G₀W₀@r²SCAN quasiparticle energies with their ground state, 3 runs (34 atoms): from 42 s (1 k-point, 4,388 bands, 165 eV screening cutoff) to 2.7 min (1 k-point, 8,521 bands, 260 eV screening cutoff) on 60 vCPUs (AMD EPYC), summing to 4.3 min.", "G₀W₀@r²SCAN quasiparticle energies with their ground state (34 atoms, 1 k-point, 2,128 bands, 100 eV screening cutoff): 59 s on 4 vCPUs (AMD EPYC).", "r²SCAN single point (34 atoms, 12 k-points): 32 s on 4 vCPUs (AMD EPYC).", "r²SCAN single point (34 atoms, 48 k-points): 20 s on 16 vCPUs (AMD EPYC).", "r²SCAN single point with band energies, 7 runs (34 atoms): from 9 s (12 k-points, bands at 3 k-points) to 56 s (48 k-points, bands at 53 k-points) on 16 vCPUs (AMD EPYC), summing to 3.6 min.", "r²SCAN DFPT permittivity and Born charges with their ground state (34 atoms, 30 k-points, 240-point k-mesh for the field's response in a reduced basis): 14 min on 32 vCPUs (AMD EPYC).", "BSE@r²SCAN singlet and triplet excitons with their ground state and RPA screening, 4 runs (34 atoms, 34 valence and 12 conduction bands, 705 empty bands in the screening, 50 eV screening cutoff): from 2.5 min (2×2×2 k-mesh) to 14 min (3×3×3 k-mesh) on 16 vCPUs (AMD EPYC), summing to 25 min.", "BSE@r²SCAN singlet and triplet excitons with their ground state and RPA screening (34 atoms, 2×2×2 k-mesh, 60 valence and 47 conduction bands, 2,301 empty bands in the screening, 110 eV screening cutoff): 25 min on 32 vCPUs (AMD EPYC).", "BSE@G₀W₀@r²SCAN singlet exciton with its quasiparticle energies and ground state (34 atoms, 12 k-points, 34 valence and 12 conduction bands, 1,994 empty bands in the screening, 100 eV screening cutoff): 69 min on 16 vCPUs (AMD EPYC).", "r²SCAN+SOC single point with band energies (34 atoms, 12 k-points, with a search for the band edges over many further k-points): 63 s on 16 vCPUs (AMD EPYC).", "Together these used 52 vCPU-hours."]}}